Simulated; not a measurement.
{"formula": "Y4Ru3Au", "space_group": "P4/mmm", "property": "optical response and colour of a metal", "method": {"name": "r²SCAN", "program": "dft", "known_error": "In our tests on 21 metals, its reflectance near 633 nm missed the measured one by 4 percentage points in the median, but by 19 to 28 in copper, TiN and AuAl₂, and in an earlier test by 38 in VN."}, "notes": ["The spectrum is that of independent particles, without local fields or spin–orbit coupling. The free electrons' damping isn't calculated, but taken as 0.1 eV. The transitions between bands are smeared by 0.1 eV, and their lifetimes, which would smooth peaks and dips, are left out.", "A reflectance is a flat surface's at normal incidence, and the colour is that of its mirror reflection in daylight. They and ε are means over polarisations. The film is free-standing and has that mean ε, and the sunlight is AM1.5G. The sphere is far smaller than the wavelength, and a value for a range is a mean over photon energy.", "The lowest plasmon is taken as the first energy at which ε₁ rises through zero with an ε₂ under 2, or under 5 if that zero is sharp. The strongest peak of energy loss can lie far higher. Over 8 eV ε₁ often grazes zero, so the plasmon can be many eV wide, and another zero could have counted. Its energy hasn't been tested against measurement."], "caution": "The crystal's structure or ground state is in some doubt; see the notes after the results.", "values": {"unscreened_plasma_energy_of_free_electrons_eV": 4.5, "least_unscreened_plasma_energy_over_polarisations_eV": 4.41, "polarisation_of_plasmon_and_onset": "none, as they are those of the mean ε", "lowest_plasmon_eV": 11.46, "interband_onset_eV": null, "reflectance_percent": {"450 nm": 42, "550 nm": 46, "633 nm": 56, "650 nm": 58}, "permittivity_at_633_nm": {"ε1": -5.1, "ε2": 13}, "interband_ε2": {"0.5 eV": 81, "0.75 eV": 48, "1 eV": 33, "1.25 eV": 19, "1.5 eV": 21, "2 eV": 12, "3 eV": 11, "5 eV": 8.2}, "plasmonic_quality_−ε1/ε2_at_633_nm": 0.39, "colour_CIELAB": {"L*": 75, "a*": 6, "b*": 6, "C*": 8}, "sunlight_absorbed_by_an_opaque_piece_percent": 40, "daylight_through_a_10_nm_film_percent": 36, "width_of_hyperbolic_range_eV": 0.0, "absorption_of_a_small_sphere_in_water_um2_per_um3": {"400 to 700 nm": 20, "700 to 1350 nm": 5.8}, "mean_interband_ε2_from_800_to_2500_nm": 36}, "structure": {"cell": {"a": 4.857, "c": 6.895}, "sites": [["Y", "4i", 0, 0.5, 0.2418], ["Ru", "1a", 0, 0, 0], ["Ru", "1b", 0, 0, 0.5], ["Ru", "1c", 0.5, 0.5, 0], ["Au", "1d", 0.5, 0.5, 0.5]], "relaxed_in": "r²SCAN", "starting_structure": "a calculated one from the Alexandria database"}, "ground_state": {"method": "r²SCAN", "program": "dft", "energy_above_hull_meV_per_atom": 19, "magnetic_order": "none"}, "notes_on_the_results": {"notes": ["The free electrons' plasma energy is 4.50 eV (4.4 across c and 4.7 along c). The mean ε₁ first rises through zero at 2.34 eV, but with an ε₂ of 11 that is too damped to count as a plasmon. The lowest zero that is sharp, or has little loss, is the plasmon at 11.46 eV.", "The mean ε₂ of the transitions between bands is already over 1 at 0.3 eV, the lowest energy that is looked at, so no onset is given. A clear window, in which it stays under 1 just above the plasmon, is looked for only where the plasmon lies under 5 eV.", "At 633 nm, depending on the polarisation, it reflects 55% across c and 59% along c, a contrast of 4 points.", "The absorption of a small sphere of it in water has no strong, clear peak between 0.5 and 5 eV, but rises to 65 μm² per μm³ by 5 eV. The sphere's plasmon needs ε₁ near −3.5 and a small ε₂.", "From 3.98 eV to 4.20 eV, ε₁ is negative for one polarisation and positive for another, and that is the widest of several such stretches. But to count as hyperbolic it has to be larger in size than ε₂ in both, and no such range is 0.05 eV wide. Within that stretch it comes nearest at 4.12 eV, where ε is 0.40 + 12i across c and −0.82 + 13i along c.", "The remaining notes are on the crystal's structure and ground state.", "Another structure of this formula, one built by analogy with a form of Y₄AuZn₃, in space group P4/mmm too but with its atoms arranged differently, lies 14 meV per atom below the crystal."]}, "run_times": {"this_property": ["r²SCAN single point with independent-particle optics (8 atoms, 392 k-points, 196-point k-mesh for the optics, 139 bands, k·p interpolation between the k-points): 55 s on 4 vCPUs (Intel Xeon)."]}}